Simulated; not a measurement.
{"formula": "IrO2F", "space_group": "Cc", "property": "band gap", "method": {"name": "HSE06, without phonons or spin–orbit coupling, but for the values that name the coupling", "program": "dft", "known_error": "In our tests HSE06 closed several narrow gaps, of up to 0.3 eV, and an optical one of 0.75 eV. A zero can also be false where the real crystal has a lower symmetry."}, "notes": ["The calculation keeps the crystal's symmetry, so it could miss a gap that needs orbitals or charges to order, or atoms to pair."], "caution": "The crystal's structure or ground state is in some doubt; see the notes after the results.", "values": {"band_gap_eV": 0.0, "band_gap_with_spin_orbit_eV": 0.0}, "structure": {"cell": {"a": 8.329, "b": 4.998, "c": 5.238, "beta": 122.53}, "sites": [["Ir", "4a", 0, 0.2225, 0], ["O", "4a", 0.0599, 0.0965, 0.7184], ["O", "4a", 0.2394, 0.3669, 0.2475], ["F", "4a", 0.4192, 0.0779, 0.7555]], "relaxed_in": "r²SCAN", "starting_structure": "a guess, made by putting other elements into another crystal's structure, and relaxing or resizing it with learned potentials"}, "ground_state": {"method": "r²SCAN", "program": "dft", "energy_above_hull_meV_per_atom": 54, "band_gap_eV": 0.0, "band_gap_with_spin_orbit_eV": 0.0, "magnetic_order": "none"}, "notes_on_the_results": {"notes": ["The bands touch, cross or nearly do, so any gap is under 0.05 eV.", "The band edges aren't followed once the gap has closed, so how far the bands overlap or have crossed is unknown.", "When HSE06 is made self-consistent with spin–orbit coupling, any gap is still under 0.05 eV.", "The remaining notes are on the crystal's structure and ground state.", "The ground state's bands, in r²SCAN, touch or overlap only slightly, and that functional can close a real gap.", "Spin–orbit coupling takes the ground state's density of states at the Fermi level from 0.14 to 0.28 per eV per atom."]}, "run_times": {"this_property": ["HSE06 single point with band energies, 3 runs (8 atoms, 180 k-points): from 33 s (bands at 14 k-points) to 38 s (bands at 13 k-points) on 16 vCPUs (AMD EPYC), summing to 1.8 min.", "HSE06 single point (8 atoms, 180 k-points): 66 s on 16 vCPUs (AMD EPYC).", "HSE06+SOC single point with band energies, 12 runs (8 atoms, 180 k-points): from 5.4 min (bands at 3 k-points) to 12 min (bands at 15 k-points) on 16 vCPUs (AMD EPYC), summing to 2.1 h.", "Together these used 34 vCPU-hours."]}}